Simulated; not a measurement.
{"formula": "TaV6Mo2", "space_group": "C2/m", "property": "orbital make-up of the electronic states", "method": {"name": "r²SCAN, with Löwdin's projections of the states", "program": "our DFT code", "known_error": "In our tests on 61 crystals, our DFT code and VASP agreed within 0.05 eV on a centre and 1 point on a share nine times in ten, but another choice of orbitals often changes a share by 10 to 60% of itself, and typically moves a centre by 0.1 eV, or by 0.3 for an early metal's d and 0.7 for a metal's p."}, "notes": ["Our DFT code projects the states on free atoms' orbitals, made orthogonal by Löwdin's method, and our own script averages over energy, so counts and shares are approximate.", "A shell's centre is the mean energy of the middle 80% of its filled states, over all its element's atoms, and its marks are the means around their 10% and 90% points. Its count includes its share of the bonds, so a formally empty shell has one too.", "Energies are from the Fermi level, and states are counted down to −17 eV. A shell may have gaps between its marks, so its centre is a mean and needn't be a level. Weight in a distant band can pull a mark far out, and the centre too.", "Densities of states are of both spins, and are converged to about 5%, except beside narrow peaks and in dips. Those at the Fermi level are averaged over about 0.1 eV, so beside a steep edge they take in its tail.", "The rest of the states lies in shells that aren't named, such as most elements' outer s, or in no orbital, as between the atoms. Most metals' empty p shells aren't projected on, so their neighbours' counts and shares take in part of that weight.", "These states are calculated without spin–orbit coupling, which would split Ta 5d."], "caution": "The crystal's structure or ground state is in some doubt; see the notes after the results.", "values": {"filled_shells": {"Ta 5d": {"electrons_per_atom": 4.1, "centre_eV": -2.12, "lower_mark_eV": -3.8, "upper_mark_eV": -0.5}, "V 3d": {"electrons_per_atom": 3.9, "centre_eV": -1.41, "lower_mark_eV": -3.2, "upper_mark_eV": -0.3}, "Mo 4d": {"electrons_per_atom": 5.5, "centre_eV": -2.21, "lower_mark_eV": -3.8, "upper_mark_eV": -0.7}}, "states_at_the_fermi_level_per_eV_per_atom": 1.18, "mean_states_per_eV_per_atom_in_ranges_from_the_fermi_level": {"−1.5 to 0 eV": 1.52, "−0.3 to 0 eV": 1.34, "0 to 0.3 eV": 1.0, "0 to 1.5 eV": 0.7}, "shares_at_the_fermi_level_percent": {"V 3d": 72, "Mo 4d": 9, "Ta 5d": 6, "the rest": 13}, "states_at_the_fermi_level_per_eV_per_atom_of_its_element": {"Ta 5d": 0.65, "V 3d": 1.27, "Mo 4d": 0.45}}, "structure": {"cell": {"a": 9.67, "b": 3.067, "c": 9.181, "beta": 108.41}, "sites": [["Ta", "2a", 0, 0, 0], ["V", "4i", 0.0085, 0, 0.3393], ["V", "4i", 0.3296, 0, 0.1198], ["V", "4i", 0.3373, 0, 0.4429], ["Mo", "4i", 0.3256, 0, 0.7682]], "relaxed_in": "r²SCAN", "starting_structure": "a calculated one from the Alexandria database"}, "ground_state": {"method": "r²SCAN", "program": "our DFT code", "energy_above_hull_meV_per_atom": 57, "magnetic_order": "ferromagnetic", "kind_of_order_is_decided_in_this_method": false}, "notes_on_the_results": {"notes": ["Within 1.5 eV of the Fermi level the density of states, per eV and atom and averaged over about 0.1 eV, is highest (1.66) at −0.60 eV. It stays above half of that from −2.18 to +0.33 eV, which reaches beyond those 1.5 eV. Within 1.5 eV of the Fermi level it is lowest (0.48) at +0.80 eV.", "The remaining notes are on the crystal's structure and ground state.", "The magnetic order is undecided, since the lowest states are too close to rank with confidence. DFT often gives a metal weak moments that the real one lacks, so this one's may not be real."]}, "run_times": {"this_property": ["Our DFT code, r²SCAN single point with density of states (9 atoms, 12×12×12 k-mesh, 23×23×23 k-mesh for the density of states, spin-polarised): 6.5 min on 16 vCPUs (AMD EPYC)."]}}